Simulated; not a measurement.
{"formula": "Tb2Mn3Cu9P7", "space_group": "P-6", "property": "electric field gradients and quadrupole couplings", "method": {"name": "r²SCAN", "program": "our DFT code", "known_error": "In our tests on 74 crystals, none a known magnet or with a U, 83 quadrupole couplings lay typically 10% from the measured ones, but small ones can be far off, and in four salts with nearly degenerate d orbitals Fe's Mössbauer splittings were mostly 1.6 to 3 times too large."}, "notes": ["The gradients are for atoms at rest. Vzz is the tensor's principal value of largest size. A coupling is the size of eQVzz/h, for the isotope's tabulated quadrupole moment Q (Stone, IAEA, INDC(NDS)-0833, 2021). A site's number counts its element's sites in the structure's order.", "In our tests on five metals of lanthanides with 4f in the core, each relaxed in both codes, our DFT code's and VASP's gradients at atoms other than the lanthanide and Pt differed by up to a quarter, and small ones and their asymmetries by more.", "Any hyperfine field from the 4f moments of Tb is left out.", "The remaining notes are on the crystal's structure and ground state.", "Tb is calculated as trivalent, with its 4f electrons held in the core, so their moment and levels are left out. Its PAW file is pslibrary's, regenerated with an added f projector that was set by agreement with VASP.", "r²SCAN can give a metal moments that are too large, or that the real one lacks, and can choose the wrong order."], "caution": "Some of these results are doubtful; see the notes after them.", "structure": {"cell": {"a": 9.529, "c": 3.78}, "sites": [["Tb", "1a", 0, 0, 0], ["Tb", "1d", "1/3", "2/3", 0.5], ["Mn", "3j", 0.4464, 0.2055, 0], ["Cu", "3j", 0.0959, 0.7219, 0], ["Cu", "3k", 0.0448, 0.2855, 0.5], ["Cu", "3k", 0.5004, 0.4495, 0.5], ["P", "1f", "2/3", "1/3", 0.5], ["P", "3j", 0.0826, 0.4596, 0], ["P", "3k", 0.2468, 0.2062, 0.5]], "relaxed_in": "r²SCAN", "starting_structure": "a measured one from the Crystallography Open Database"}, "values": {"sites": {"Tb1": {"Vzz_1e21_V_per_m2": null}, "Tb2": {"Vzz_1e21_V_per_m2": null}, "Mn": {"Vzz_1e21_V_per_m2": -1.09, "asymmetry": 0.68, "isotope": "55Mn", "quadrupole_coupling_size_MHz": 8.69, "highest_NQR_line_MHz": 2.42}, "Cu1": {"Vzz_1e21_V_per_m2": 0.44, "asymmetry": 0.8, "Vzz_axis": "at right angles to c (towards a neighbouring P)", "isotope": "63Cu", "quadrupole_coupling_size_MHz": 2.33, "highest_NQR_line_MHz": 1.28}, "Cu2": {"Vzz_1e21_V_per_m2": -1.27, "asymmetry": 0.62, "Vzz_axis": "at 90° to its shortest bond (to P)", "isotope": "63Cu", "quadrupole_coupling_size_MHz": 6.74, "highest_NQR_line_MHz": 3.58}, "Cu3": {"Vzz_1e21_V_per_m2": 1.29, "asymmetry": 0.54, "Vzz_axis": "along c", "isotope": "63Cu", "quadrupole_coupling_size_MHz": 6.84, "highest_NQR_line_MHz": 3.59}, "P1": {"Vzz_1e21_V_per_m2": -0.61, "asymmetry": 0.73}, "P2": {"Vzz_1e21_V_per_m2": -3.64, "asymmetry": 0.75}, "P3": {"Vzz_1e21_V_per_m2": 2.85, "asymmetry": 0.44}}}, "ground_state": {"method": "r²SCAN", "program": "our DFT code", "energy_above_hull_meV_per_atom": 0, "magnetic_order_without_4f_moments": "ferrimagnetic", "kind_of_order_is_decided_in_this_method": false}, "notes_on_the_results": {"notes": ["In 10²¹ V/m², Vzz comes out as −6.66 (asymmetry 0.08) at Tb1 and −4.48 (asymmetry 0.10) at Tb2. That isn't given as a value, since the 4f electrons are frozen as a round shell, which leaves out their own gradient.", "By Löwdin's projections, Cu1's d orbitals hold 9.74 electrons, and dxy + dx²−y² − (dxz + dyz)/2 − dz² is 0.00, with z along the axis of Vzz; Cu2's d orbitals hold 9.74 electrons, and dxy + dx²−y² − (dxz + dyz)/2 − dz² is 0.00, with z along the axis of Vzz; Cu3's d orbitals hold 9.73 electrons, and dxy + dx²−y² − (dxz + dyz)/2 − dz² is −0.01, with z along the axis of Vzz. These counts move charge from anions to cations, so they compare only between sites with like neighbours, and to about 0.03 electron. A positive imbalance makes Vzz more positive, but uneven p orbitals, which aren't counted, often outweigh it.", "At Mn, P1, P2 and P3, a coarser mesh of k-points may change the gradient by up to a quarter, or by 0.04 × 10²¹ V/m² where it is small.", "The gradients are those of the magnetic state, whose order, uneven filling of the orbitals or slight distortion can give a site a gradient or an asymmetry that the structure's symmetry forbids. Where it makes a site's atoms differ, the largest is given. Vzz runs from +0.36 to +0.44 at Cu1, from −1.27 to +1.26 at Cu2, from +1.14 to +1.29 at Cu3, from −1.09 to −0.95 at Mn, from −3.64 to −3.26 at P2 and from +2.59 to +2.85 at P3. An NQR line leaves out the hyperfine field of that order, which would split it.", "Where the asymmetry is near 1, Vzz's sign and axis say little.", "The remaining notes are on the crystal's structure and ground state.", "The magnetic order is undecided, since the lowest states are too close to rank with confidence.", "A non-collinear magnetic order, of which none was calculated, is likely to be lower.", "In its magnetic order, a distortion shifts atoms by up to 0.03 Å, which is averaged out in the structure that is given."]}, "run_times": {"this_property": ["Our DFT code, r²SCAN single point with electric field gradients, 2 runs (21 atoms, spin-polarised): 3.8 min (294 k-points) and 7.7 min (624 k-points) on 16 vCPUs (AMD EPYC).", "Our DFT code, r²SCAN single point (21 atoms, 468 k-points, spin-polarised): 5.0 min on 16 vCPUs (AMD EPYC).", "Together these used 4.4 vCPU-hours."]}}